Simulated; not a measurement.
{"film": "TiSi2", "face": "C54-TiSi₂(131)", "precursor": "TiCpCl3", "co_reactants": ["SiCl4", "H2"], "abbreviations": {"CpH": "cyclopentadiene, C5H6", "Cp": "cyclopentadienyl, C5H5"}, "about": "A calculated cycle of thermal atomic layer deposition (ALD), in growth on one face of the film itself, so it says nothing of nucleation on another material. Its values are calculated, and use a measurement only where they say so. The precursor and the process may never have been tried, and volatility wasn't calculated. * marks an adsorbed species, (g) a gas and (s) a solid. Formulas show which atoms are joined, and no multiple bonds.", "caveat": "In rev-vdW-DF2's tests of this slab with Cl, CO and an adatom, a finer k-mesh than the energies' moved an energy of adsorption by up to 0.01 eV (0.8%), a wider cell (where the site was the same) by 0.008 eV (0.5%), and more held layers by 0.01 eV (0.7%), where the percentages are of those energies' mean size. By rev-vdW-DF2's static energies this ending would take up more Si even at the film's Si-poor limit, so a lone fragment here binds to a face that would probably be partly covered. The film is taken to be this form of the crystal, though it may grow in another, or be amorphous.", "series": ["Thermal ALD on C54-TiSi₂(131) with SiCl4 and then H2, in which the metal's precursor changes", "Thermal ALD on C54-TiSi₂(131) from TiCpCl3, in which the co-reactant changes", "Thermal ALD from TiCpCl3 and SiCl4 and then H2, in which the film or its face changes"], "conditions": "TiCpCl3 at 10 Pa for 2 s, then SiCl4 at 100 Pa for 10 s, then H2 at 100 Pa for 10 s, each followed by 5 s in vacuum.", "method": {"slab": "The slab was cut from the crystal at rev-vdW-DF2's lattice (a = 4.805, b = 8.267, c = 8.541 Å), and is 7.5 Å thick, with its lowest 50% of atoms held and Si and Ti outermost. In rev-vdW-DF2 its surface energy is 10% above that of the lowest face that was tried, (111), at chemical potentials midway between those of the film's equilibria with its two neighbouring solids.", "dft": "Plane-wave PAW DFT in our DFT code. Each adsorbed fragment and each step was calculated alone on a slab about 11 to 14 Å wide. Learned potentials proposed poses and paths, and rev-vdW-DF2 gave the structures and the adsorbates' harmonic vibrations. r²SCAN+rVV10, optB88-vdW and RPBE are single points on those. optB88-vdW is close kin to rev-vdW-DF2, so their agreement shows little. RPBE has no dispersion, and can leave a molecule unbound on those structures, which acts as a false barrier to its landing, so its kinetics means little for bulky precursors.", "network": "The steps were listed by rule: the loss of each ligand, the scissions of small fragments, chosen transfers of H and of ligands, and the ways to volatile products. A step outside that list may be faster. A metal complex or silane that any of our cycles doses is taken only in the pose in which it lands, even where a step makes it on the face. Some have a form that is lower by 0.2 to about 2 eV, so such a step can be far too slow. A larger ligand breaks down only by the one or two routes that a rough search with the learned potential PET-MAD found easiest, and takes H in one order. That choice matters: for one Ru precursor, adding other cycles' carbon fragments cut the growth 7 to 600 times, and the precursor's own deposition thousands of times.", "rates": "Harmonic transition-state theory, on the adsorbates' own modes less a saddle's lowest, with those under 50 cm⁻¹ raised to that, and ideal gases with their full entropy. There's no tunnelling, and equivalent paths count once. Diffusion and a molecule's landing in its adsorbed state are assumed to have no barrier. An atom joins or leaves a solid, with no barrier, as a bare adatom. On a flat face a lone one usually lies well above the solid, so the last ligand may leave more easily at a real step or island. A metal atom can also do so with one of the face's O, as at a kink, and in a further run with one halogen. Either can give etching, which may or may not be real. Where DFT's layers of a compound film's own elements, or of Al or Zn, gather into islands, atoms also pass straight between those and the solids, which can speed etching as well as growth, though a step's values are a lone adatom's. Other atoms first have to leave theirs.", "simulation": "Our own mean-field rate equations, with 15 sites a nm² and nothing fitted to measurements, ran from the clean face for up to 100 cycles. Residues can go on building up for thousands, so even a growth that isn't marked as still changing may later fall, or stop. By-products never return, one with a metal, Si or B but no C or H leaves no faster than its vapour pressure in that functional allows (where it isn't also a reactant, and the calculated solids and 100 Pa of O2 can make it up; RPBE's is often many powers of ten above the others', and can give false etching), and the face keeps its structure. In a cycle, residues stay on top and block the face, and a solid that their chemical potentials favour is only noted. The precursor was also run by itself, on the steps that all its cycles on this face share, and once more with its metal's carbides, nitrides, oxides and phosphides free to grow and one atomic layer of the film within reach. Any carbon of its own can also become graphite, with no barrier, in a third such run, and in no other. In those three its own O, and its N except on a nitride, are crowded as its other fragments are. No other solid has a surface of its own, so the model can miss the growth of an oxide that ends a real window. The cycles ended sooner only where they repeated exactly, or were very slow to integrate. Any others are marked as still changing if their deposit varied by over 5% plus 0.005 atoms a nm² in the last 30, unless they swing. A swing's mean can depend on the time steps. The metal and each calculated compound of the film's two elements can grow, with no barrier to nucleation or to mixing, though a bare metal atom reaches a compound only through its pure solid, and one atomic layer of the earlier film can react in each cycle, or in the whole of a reactant's run by itself. Many windows rest on that depth. Si or B that nothing takes up stays adsorbed, so its dose limits itself by assumption. Bare foreign adatoms that are under 1e-20 a site name no solid, unless the face also holds islands of them, or bare carbon chains.", "crowding": "A fragment's binding weakens as in DFT's layers of it, or of one with the same two or more atoms other than H, and steeply beyond the densest, which a small cell can make too sharp for a large ligand. Any other, and NH3, is raised by the layer's spreading pressure times its van der Waals footprint, and if it's volatile by at most its binding. Any attraction in DFT's layers is left out, unless single atoms gather into islands. A gas with a calculated vapour pressure counts as volatile above 1e-4 Pa, a sharp switch that can itself start or stop the growth. Only this cycle's own layers lend their curves, so another cycle on this face may crowd the same fragment differently. A molecule that may lie on top of the layer takes almost no room, so one that evaporates slowly can pile up past a layer. A metal complex's saddle is raised as its reactants are, and any other by the mean of its two sides. There are no hydrogen bonds between unlike species, so NH3 and H2O are hindered too much. In 5678 of our rev-vdW-DF2 calculations of a fragment or a saddle in a layer of another, made after this rule was chosen, the mean rise was 0.52 eV, and 0.80 eV by this rule, whose mean error was 0.50 eV (77% of the rises' mean size). 40% of those layers were of O, CO, Cl or F, and 75% on pure metals. A full layer can jam, since a step's products need their whole size in it, which can give a false lack of growth. Growth can be very sensitive to those sizes: making one residue 7% smaller cut one cycle's a hundredfold, and giving fragments that differ only in H their own sizes, in place of one, moved some onsets by over 200 K, in several functionals alike. The model also assumes that H crowds only H, that bare metal atoms crowd only each other, that a co-reactant's own O, N, halogen, Si, B, Al or Zn species crowd only each other (but for O beside a halide or oxide precursor), and that all the rest crowd each other. In DFT's layers those groups do crowd each other. The assumption stands in for a real layer's defects and for reactions on top of it, so the groups' amounts can add up to more than a real face holds. One further run has a single group. Where a layer was calculated in two cells, and its lone fragment binds more strongly in the wider one than in the narrower, that gain is left out, as is any smaller repulsion."}, "checks_against_measurements": ["This model missed our pass mark against published processes (70% of each outcome right, and temperatures within 50 K, better than guessing their median and 75% in order). So did an earlier version, whose cases guided its changes. It ran at its own doses, on flat faces, and is fitted to no case, but wasn't built blind to any. Growth counted, self-limited or not, at any temperature that the paper tried, unless one foreign solid stayed favoured. The figures are rev-vdW-DF2's. Its new cases are too few for a pass. Of 6 processes that grew the metal, it grew it in 3, but all of those are just old cases with one more dose. In 6 that grew an oxide or a nitride, it grew no metal, but nothing else either. For 7 precursors, its temperatures of decomposition were a mean 219 K from the published ones (42% of the absolute temperature; +162 K with its sign), or 120 K (23%; +40 K) if their carbon can become graphite, against 85 K for guessing their median. Many of the published ones are only upper bounds, and one is disputed. On the old cases, which are no test of the changes, it grew the metal in 19 of the 24 that did (RPBE in 4, and rev-vdW-DF2 in 2 if every adsorbate crowds every other), and wrongly in 3 of the 11 that didn't. It was off by 78 K (16%; +58 K) in 18 lowest reported temperatures of growth, against 47 K for guessing, and by 267 K (50%; +255 K) in 8 of decomposition, or 126 K (24%; +37 K) with graphite, against 86 K. Temperatures outside 50 to 650 °C count as those ends, and without graphite 9 of the 15 precursors didn't decompose below 650 °C. Most of the processes that grew the metal burn the ligands of Ru, Rh or Ir, and none confirms the model's growth from a chloride, or of a silicide or an aluminide.", "The model also missed our pass mark on published processes for Co, Cu, Ni, Pt, W and four nitrides, with no silicide or aluminide among them. They were listed beforehand, but the model was then changed after runs on closely related cycles, and a few weren't calculated. In rev-vdW-DF2 it grew the metal in 13 of 15 that did (7 if every adsorbate crowds every other, and 4 in RPBE), though two of those were only a Cu precursor's own decomposition. The count stayed at 13 until more of nitrogen's steps were added, which made it 14, but that came after these results had been seen, so the gain is no test. It grew the metal in just 2 of 12 more that had been set aside as poorer tests. It grew a conducting nitride in 2 of 10 that did, and only from 450 °C. Of 28 that gave an oxide, another nitride or nothing, it wrongly grew the conductor in 11 (4 with that crowding), and nothing in 14. With O₂ or O₃ as the only co-reactant, all 12 processes of Co, Cu, Ni and W really gave oxides, but it gave the metal in 7. It was off by a mean 122 K (23% of the absolute temperature; +89 K with its sign) in 11 lowest reported temperatures of growth, most of all on the nitrides, against 79 K for guessing their median. In 11 temperatures of decomposition, many only bounds and none on Cu or Ni, it was off by 264 K (51%; +264 K), or 135 K (26%; +84 K) with graphite, against 66 K. Those figures count as 650 °C the 2 that didn't grow below that, and the 7 that didn't decompose (1 with graphite).", "Against the tabulated enthalpies of 26 whole reactions of 12 precursors (halides, carbonyls and RuO₄), for each molecule of precursor, the mean absolute error was 1.57 eV (47% of the mean size) in rev-vdW-DF2, 1.59 (47%) in r²SCAN+rVV10, 1.94 (57%) in optB88-vdW and 1.76 (52%) in RPBE. Every one was too far uphill in every method, so the methods' spread doesn't show this error. VASP repeated three of them in all but RPBE, and was a further 0.05 to 0.36 eV uphill (2% to 13% of the error). In rev-vdW-DF2, 93 differences between them of over 0.3 eV (5.1 on average) were 15% off, and 95% had the right sign. So rev-vdW-DF2 missed our pass mark (0.5 eV and 15%). For 3 that burn two precursors' ligands, the mean absolute error was 5.53 eV (8.9% of the mean size) in rev-vdW-DF2, 4.46 (7.1%) in r²SCAN+rVV10, 5.67 (9.1%) in optB88-vdW and 4.88 (7.8%) in RPBE. So rev-vdW-DF2 missed our pass mark (the same).", "Against 15 barriers of small molecules on Ru, Rh, Ir and NiAl, derived from measurements (three are those of functionals that match molecular beams, one of them RPBE), the mean absolute error was 0.41 eV (46% of the mean size) in rev-vdW-DF2, 0.50 (55%) in r²SCAN+rVV10, 0.35 (39%) in optB88-vdW and 0.16 (18%) in RPBE. On average rev-vdW-DF2 put the 7 from the gas 0.56 eV (77%) too low, the 5 splittings on the surface 0.29 eV (31%) too low and the 3 recombinations 0.28 eV (22%) too high. In rev-vdW-DF2, 29 differences between them of over 0.2 eV (0.87 on average) were 58% off, and 86% had the right sign. So rev-vdW-DF2 missed our pass mark (0.2 eV and 25%, with differences under 50% off and 85% right in sign). RPBE met it. Trends between faces are barely tested. No measured case had a halogen, a precursor or a large ligand, or was on Mo or a silicide.", "Against 9 binding energies of H, O and small molecules on Ru, Rh and Ir, derived from measurements, the mean absolute error was 0.33 eV (29% of the mean size) in rev-vdW-DF2, 0.49 (43%) in r²SCAN+rVV10, 0.33 (29%) in optB88-vdW and 0.29 (25%) in RPBE. In rev-vdW-DF2, all of them were too strong. RPBE's error is mostly that of NH₃ and two alkanes, which it binds too weakly or not at all. In rev-vdW-DF2, 7 differences between them of over 0.2 eV (0.61 on average) were 25% off, and 100% had the right sign. So rev-vdW-DF2 missed our pass mark (0.2 eV and 25%, with differences under 50% off and 85% right in sign). Trends between faces are barely tested. No measured case had a halogen, a precursor or a large ligand, or was on Mo or a compound."], "this_network": {"fragments": 81, "steps": {"with a saddle": 108, "with no saddle on their lowest proposed path": 3, "with an estimated top": 2, "dropped, since a fragment of theirs falls apart by itself": 2, "left out for want of a value": 2}, "layers": 14, "left_out": ["TiCpCl3* + H* → TiCpCl2* + HCl*", "SiCl* + H* → HCl* + Si*"]}, "how_steps_are_given": "Each functional's list is the reaction energy and the barrier (electronic, in eV), and log10 of the rate constant per second at 200, 300 and 400 °C. All are for the bare face, and count from reactants that lie apart, so crowding changes them. A rate is the constant times each reactant's coverage, and a landing's is for one site at its dose's pressure. The bonds and the prefactor are rev-vdW-DF2's, and the prefactor goes with the electronic barrier at 300 °C. The lists of fastest steps rank only scissions, chosen transfers and desorption, and not additions or most other reverse steps, which may be faster.", "cycle": {"simulation": "rev-vdW-DF2's at 400 °C", "outcome": "self-limited growth, with solid SiC favoured", "its last cycle's balance for each Ti atom, to two figures, without traces but with side reactions, which an endless supply of gas can make huge": "3.9 TiCpCl3(g) + 2.9 SiCl4(g) + 33 H2(g) → 0.98 TiSi2(s) + 2.9 TiCl4(g) + 0.93 SiCl2(g) + 0.44 C2H4(g) + 19 CH4(g) + 9.8 HCl(g)", "route": "One closed route along that cycle's net flows, for one unit of TiSi2. Others run beside it, so its net reaction needn't be the balance.", "net": {"reaction": "TiCpCl3(g) + 2 SiCl4(g) + 13 H2(g) → TiSi2(s) + 5 CH4(g) + 11 HCl(g)", "electronic energy, and free energy at 200, 300 and 400 °C with each gas at 1 bar, in eV": {"rev-vdW-DF2": [3.09, 3.42, 3.25, 3.11], "r²SCAN+rVV10": [3.04, 3.37, 3.2, 3.06], "optB88-vdW": [3.93, 4.25, 4.08, 3.94], "RPBE": [1.84, 2.16, 2.0, 1.86]}, "agreement": "The functionals agree on the sign at 300 °C, where they differ by up to 2.08 eV, or 66% of its mean size.", "by_other_methods": {"about": "Enthalpy at 298 K, partly from measurement. The gases and the solid's free atoms are in each method, in Gaussians, with rev-vdW-DF2's vibrations. The atoms condense by their elements' measured enthalpies of sublimation (CRC Handbook, 2000), and a compound forms from its elements in rev-vdW-DF2. It has no spin–orbit coupling, whose lowering of a heavy atom would put deposition further downhill. No rate or simulation uses it. Against the tabulated enthalpies of 12 reductions of gaseous halides and oxides by H₂, the mean absolute error was 0.46 eV (20% of the mean size) in ωB97M-V, 0.55 (23%) in ωB97M(2) and 0.35 (15%) in CCSD(T). So ωB97M-V missed our pass mark (0.5 eV and 15%). On the 26 reactions by which the slabs' methods were checked, the mean absolute error was 0.72 eV (21% of the mean size) in ωB97M-V, 0.85 (25%) in ωB97M(2) and 0.32 (9.4%) in CCSD(T). On the 3 that burn ligands, the mean absolute error was 1.68 eV (2.7% of the mean size) in ωB97M-V, 1.68 (2.7%) in ωB97M(2) and 0.32 (2.1%) in CCSD(T) (on the 1 that gave a value). No scored case had Rh or Ir.", "enthalpy_at_25_°C_eV": {"CCSD(T)": 3.27, "ωB97M-V": 2.86, "ωB97M(2)": 3.18}}}, "doses": [{"dose": "TiCpCl3", "sum": "TiCpCl3(g) → TiCl3* + cyclo[CCCHCHCH]* + H2(g)", "steps": [{"step": "TiCpCl3(g) → TiCpCl3*", "rev-vdW-DF2": [-2.83, 0.0, 3.7, 3.7, 3.7], "r²SCAN+rVV10": [-2.91, 0.0, 3.7, 3.7, 3.7], "optB88-vdW": [-2.86, 0.0, 3.7, 3.7, 3.7], "RPBE": [-0.94, 0.0, 3.7, 3.7, 3.7]}, {"step": "TiCpCl3* → TiCpCl2* + Cl*", "rev-vdW-DF2": [-1.48, 0.01, 12.2, 12.2, 12.2], "r²SCAN+rVV10": [-1.58, 0.0, 12.3, 12.3, 12.3], "optB88-vdW": [-1.52, 0.03, 12.0, 12.0, 12.1], "RPBE": [-1.76, 0.01, 12.1, 12.1, 12.1], "bonds_at_the_saddle": "Ti–Cl 2.79 Å", "log10_prefactor": 12.2}, {"step": "TiCpCl2* → TiCl2* + (Cp)*", "note": "Its top is the highest of several saddles.", "rev-vdW-DF2": [-0.27, 1.24, 0.4, 2.6, 4.2], "r²SCAN+rVV10": [-0.16, 1.31, -0.4, 2.0, 3.7], "optB88-vdW": [-0.22, 1.23, 0.4, 2.7, 4.3], "RPBE": [-0.14, 1.33, -0.6, 1.8, 3.5], "bonds_at_the_saddle": "Ti–C 3.28 Å", "log10_prefactor": 13.5}, {"step": "(Cp)* → cyclo[CCHCHCHCH]* + H*", "rev-vdW-DF2": [0.13, 1.44, -1.1, 1.3, 2.9], "r²SCAN+rVV10": [0.13, 1.53, -2.1, 0.5, 2.3], "optB88-vdW": [0.15, 1.53, -2.1, 0.5, 2.3], "RPBE": [0.32, 1.64, -3.3, -0.5, 1.4], "bonds_at_the_saddle": "C–H 1.67 Å", "log10_prefactor": 13.9}, {"step": "cyclo[CCHCHCHCH]* → cyclo[CCCHCHCH]* + H*", "rev-vdW-DF2": [0.05, 0.95, 4.8, 6.3, 7.3], "r²SCAN+rVV10": [0.01, 0.94, 4.9, 6.4, 7.4], "optB88-vdW": [0.09, 1.03, 3.9, 5.5, 6.7], "RPBE": [0.23, 1.13, 2.9, 4.7, 6.0], "bonds_at_the_saddle": "C–H 1.44 Å", "log10_prefactor": 14.6}, {"step": "TiCl2* + Cl* → TiCl3*", "rev-vdW-DF2": [0.17, 0.89, 2.9, 4.5, 5.7], "r²SCAN+rVV10": [0.11, 0.93, 2.4, 4.1, 5.4], "optB88-vdW": [0.17, 0.94, 2.3, 4.0, 5.3], "RPBE": [0.16, 1.04, 1.3, 3.2, 4.6], "bonds_at_the_saddle": "Ti–Cl 3.29 Å", "log10_prefactor": 12.3}, {"step": "2 H* → H2*", "rev-vdW-DF2": [0.09, 0.53, 7.7, 8.7, 9.4], "r²SCAN+rVV10": [0.08, 0.51, 8.0, 8.9, 9.5], "optB88-vdW": [0.07, 0.58, 7.2, 8.2, 9.0], "RPBE": [0.02, 0.5, 8.0, 8.9, 9.6], "bonds_at_the_saddle": "H–H 1.12 Å", "log10_prefactor": 13.3}, {"step": "H2* → H2(g)", "rev-vdW-DF2": [0.39, 0.39, 10.4, 10.9, 11.3], "r²SCAN+rVV10": [0.43, 0.43, 9.9, 10.5, 11.0], "optB88-vdW": [0.38, 0.38, 10.4, 11.0, 11.3], "RPBE": [0.17, 0.17, 12.7, 12.8, 12.9], "log10_prefactor": 14.3}]}, {"dose": "SiCl4", "sum": "2 SiCl4(g) + cyclo[CCCHCHCH]* + 1/2 Si* → 5/2 SiCl2* + 3 HCl(g) + 5/2 C2*", "steps": [{"step": "SiCl4(g) → SiCl4*", "times": "2", "rev-vdW-DF2": [-0.8, 0.0, 4.8, 4.8, 4.7], "r²SCAN+rVV10": [-0.83, 0.0, 4.8, 4.8, 4.7], "optB88-vdW": [-0.89, 0.0, 4.8, 4.8, 4.7], "RPBE": [0.18, 0.18, -0.6, 0.0, 0.4]}, {"step": "SiCl4* → SiCl3* + Cl*", "times": "2", "rev-vdW-DF2": [-2.53, 0.11, 12.2, 12.4, 12.5], "r²SCAN+rVV10": [-2.41, 0.28, 10.4, 10.9, 11.2], "optB88-vdW": [-2.5, 0.1, 12.3, 12.5, 12.6], "RPBE": [-2.22, 0.2, 11.2, 11.6, 11.8], "bonds_at_the_saddle": "Si–Cl 2.24 Å", "log10_prefactor": 13.3}, {"step": "cyclo[CCCHCHCH]* → CCHCHCHC*", "rev-vdW-DF2": [0.48, 1.59, -2.8, 0.1, 2.1], "r²SCAN+rVV10": [0.45, 1.65, -3.4, -0.4, 1.7], "optB88-vdW": [0.42, 1.56, -2.5, 0.3, 2.3], "RPBE": [0.53, 1.6, -2.9, 0.0, 2.0], "bonds_at_the_saddle": "C–C 2.03 Å", "log10_prefactor": 14.1}, {"step": "CCHCHCHC* → CHCHCHC* + C*", "rev-vdW-DF2": [0.32, 1.74, -4.6, -1.5, 0.7], "r²SCAN+rVV10": [0.25, 1.85, -5.8, -2.4, -0.1], "optB88-vdW": [0.25, 1.71, -4.2, -1.2, 1.0], "RPBE": [0.42, 1.89, -6.2, -2.8, -0.4], "bonds_at_the_saddle": "C–C 2.35 Å", "log10_prefactor": 13.8}, {"step": "SiCl3* → SiCl2* + Cl*", "times": "2", "rev-vdW-DF2": [-1.16, 0.05, 12.2, 12.3, 12.4], "r²SCAN+rVV10": [-1.36, 0.1, 11.7, 11.9, 12.1], "optB88-vdW": [-1.16, 0.04, 12.3, 12.4, 12.5], "RPBE": [-1.16, 0.07, 12.0, 12.2, 12.3], "bonds_at_the_saddle": "Si–Cl 2.76 Å", "log10_prefactor": 12.8}, {"step": "CHCHCHC* → CCHCHC* + H*", "rev-vdW-DF2": [0.52, 1.0, 3.7, 5.4, 6.6], "r²SCAN+rVV10": [0.62, 1.13, 2.3, 4.2, 5.5], "optB88-vdW": [0.52, 1.06, 3.1, 4.9, 6.1], "RPBE": [0.6, 1.09, 2.7, 4.5, 5.8], "bonds_at_the_saddle": "C–H 1.61 Å", "log10_prefactor": 14.2}, {"step": "CCHCHC* → CHCHC* + C*", "rev-vdW-DF2": [0.52, 1.6, -3.3, -0.4, 1.6], "r²SCAN+rVV10": [0.39, 1.67, -4.0, -1.0, 1.1], "optB88-vdW": [0.39, 1.52, -2.5, 0.2, 2.2], "RPBE": [0.56, 1.71, -4.5, -1.4, 0.8], "bonds_at_the_saddle": "C–C 2.43 Å", "log10_prefactor": 13.6}, {"step": "CHCHC* → CCHC* + H*", "rev-vdW-DF2": [0.26, 0.92, 4.6, 6.1, 7.2], "r²SCAN+rVV10": [0.33, 1.04, 3.4, 5.1, 6.3], "optB88-vdW": [0.27, 0.98, 4.0, 5.6, 6.7], "RPBE": [0.34, 1.03, 3.5, 5.2, 6.4], "bonds_at_the_saddle": "C–H 1.66 Å", "log10_prefactor": 14.2}, {"step": "CCHC* → CHC* + C*", "rev-vdW-DF2": [0.67, 1.49, -1.9, 0.9, 2.8], "r²SCAN+rVV10": [0.6, 1.52, -2.1, 0.6, 2.6], "optB88-vdW": [0.59, 1.47, -1.6, 1.1, 2.9], "RPBE": [0.82, 1.59, -2.9, 0.0, 2.1], "bonds_at_the_saddle": "C–C 2.12 Å", "log10_prefactor": 14.0}, {"step": "CHC* → C2* + H*", "rev-vdW-DF2": [0.15, 0.93, 4.2, 5.8, 6.9], "r²SCAN+rVV10": [0.16, 0.99, 3.6, 5.3, 6.5], "optB88-vdW": [0.17, 0.98, 3.7, 5.3, 6.5], "RPBE": [0.21, 1.0, 3.5, 5.2, 6.4], "bonds_at_the_saddle": "C–H 1.62 Å", "log10_prefactor": 14.0}, {"step": "Cl* + Si* → SiCl*", "times": "1/2", "rev-vdW-DF2": [1.02, 1.03, 1.0, 3.0, 4.3], "r²SCAN+rVV10": [0.97, 0.98, 1.5, 3.3, 4.6], "optB88-vdW": [1.07, 1.07, 0.5, 2.6, 4.0], "RPBE": [0.91, 0.93, 2.1, 3.8, 5.1], "bonds_at_the_saddle": "Si–Cl 2.11 Å", "log10_prefactor": 12.0}, {"step": "SiCl* + Cl* → SiCl2*", "times": "1/2", "rev-vdW-DF2": [0.21, 0.23, 9.3, 9.7, 10.0], "r²SCAN+rVV10": [0.21, 0.23, 9.2, 9.7, 10.0], "optB88-vdW": [0.27, 0.27, 8.8, 9.3, 9.7], "RPBE": [0.42, 0.43, 7.2, 8.0, 8.5], "bonds_at_the_saddle": "Si–Cl 2.56 Å", "log10_prefactor": 11.7}, {"step": "Cl* + H* → HCl(g)", "times": "3", "note": "No minimum was found for HCl*, whose pieces stand for it.", "rev-vdW-DF2": [2.25, 2.25, -8.7, -4.5, -1.7], "r²SCAN+rVV10": [2.33, 2.33, -9.5, -5.2, -2.3], "optB88-vdW": [2.33, 2.33, -9.5, -5.2, -2.2], "RPBE": [1.76, 1.76, -3.4, -0.2, 2.0], "log10_prefactor": 15.3}, {"step": "2 C* → C2*", "times": "3/2", "rev-vdW-DF2": [-0.7, 0.98, 2.5, 4.3, 5.5], "r²SCAN+rVV10": [-0.61, 1.2, 0.1, 2.3, 3.9], "optB88-vdW": [-0.44, 1.04, 1.8, 3.7, 5.0], "RPBE": [-0.84, 0.9, 3.3, 5.0, 6.1], "bonds_at_the_saddle": "C–C 2.20 Å", "log10_prefactor": 12.9}]}, {"dose": "H2", "sum": "TiCl3* + 5/2 SiCl2* + 14 H2(g) + 5/2 C2* → TiSi2(s) + 5 CH4(g) + 8 HCl(g) + 1/2 Si*", "steps": [{"step": "TiCl3* → TiCl2* + Cl*", "rev-vdW-DF2": [-0.17, 0.72, 4.7, 6.1, 7.0], "r²SCAN+rVV10": [-0.11, 0.82, 3.7, 5.2, 6.3], "optB88-vdW": [-0.17, 0.77, 4.2, 5.6, 6.6], "RPBE": [-0.16, 0.88, 3.0, 4.7, 5.8], "bonds_at_the_saddle": "Ti–Cl 3.29 Å", "log10_prefactor": 12.4}, {"step": "TiCl2* → TiCl* + Cl*", "rev-vdW-DF2": [0.85, 1.15, 0.5, 2.7, 4.2], "r²SCAN+rVV10": [0.92, 1.27, -0.7, 1.6, 3.3], "optB88-vdW": [0.84, 1.16, 0.4, 2.6, 4.1], "RPBE": [0.79, 1.19, 0.1, 2.3, 3.9], "bonds_at_the_saddle": "Ti–Cl 3.40 Å", "log10_prefactor": 12.8}, {"step": "SiCl2* → SiCl* + Cl*", "times": "5/2", "rev-vdW-DF2": [-0.21, 0.01, 12.2, 12.3, 12.3], "r²SCAN+rVV10": [-0.21, 0.02, 12.1, 12.2, 12.2], "optB88-vdW": [-0.27, 0.01, 12.3, 12.3, 12.4], "RPBE": [-0.42, 0.01, 12.3, 12.3, 12.3], "bonds_at_the_saddle": "Si–Cl 2.56 Å", "log10_prefactor": 12.4}, {"step": "H2(g) → H2*", "times": "14", "rev-vdW-DF2": [-0.39, 0.0, 5.8, 5.7, 5.7], "r²SCAN+rVV10": [-0.43, 0.0, 5.8, 5.7, 5.7], "optB88-vdW": [-0.38, 0.0, 5.8, 5.7, 5.7], "RPBE": [-0.17, 0.0, 5.8, 5.7, 5.7]}, {"step": "SiCl* → Cl* + Si*", "times": "5/2", "rev-vdW-DF2": [-1.02, 0.01, 12.1, 12.1, 12.1], "r²SCAN+rVV10": [-0.97, 0.02, 12.0, 12.0, 12.0], "optB88-vdW": [-1.07, 0.01, 12.1, 12.1, 12.1], "RPBE": [-0.91, 0.02, 12.0, 12.0, 12.1], "bonds_at_the_saddle": "Si–Cl 2.11 Å", "log10_prefactor": 12.2}, {"step": "TiCl* → Ti* + Cl*", "rev-vdW-DF2": [0.63, 0.82, 3.6, 5.2, 6.2], "r²SCAN+rVV10": [0.68, 0.88, 3.0, 4.7, 5.8], "optB88-vdW": [0.6, 0.81, 3.7, 5.2, 6.3], "RPBE": [0.62, 0.87, 3.2, 4.8, 5.9], "bonds_at_the_saddle": "Ti–Cl 5.00 Å", "log10_prefactor": 12.4}, {"step": "H2* → 2 H*", "times": "14", "rev-vdW-DF2": [-0.09, 0.43, 8.0, 8.7, 9.1], "r²SCAN+rVV10": [-0.08, 0.42, 8.2, 8.8, 9.2], "optB88-vdW": [-0.07, 0.51, 7.2, 8.0, 8.5], "RPBE": [-0.02, 0.48, 7.6, 8.3, 8.8], "bonds_at_the_saddle": "H–H 1.12 Å", "log10_prefactor": 12.5}, {"step": "Ti* → Ti(s)", "reaction_energy_eV": {"rev-vdW-DF2": -0.28, "r²SCAN+rVV10": -0.21, "optB88-vdW": -0.27, "RPBE": -0.27}}, {"step": "1/2 Ti(s) + Si* → 1/2 TiSi2(s)", "times": "2", "reaction_energy_eV": {"rev-vdW-DF2": -0.21, "r²SCAN+rVV10": -0.22, "optB88-vdW": -0.13, "RPBE": -0.18}}, {"step": "C2* + H* → CHC*", "times": "5/2", "rev-vdW-DF2": [-0.15, 0.78, 5.1, 6.6, 7.6], "r²SCAN+rVV10": [-0.16, 0.83, 4.6, 6.1, 7.2], "optB88-vdW": [-0.17, 0.81, 4.7, 6.2, 7.3], "RPBE": [-0.21, 0.79, 5.0, 6.5, 7.5], "bonds_at_the_saddle": "C–H 1.62 Å", "log10_prefactor": 13.4}, {"step": "CHC* + H* → CH2C*", "times": "5/2", "rev-vdW-DF2": [-0.49, 0.59, 6.8, 7.9, 8.7], "r²SCAN+rVV10": [-0.53, 0.59, 6.7, 7.9, 8.7], "optB88-vdW": [-0.55, 0.59, 6.8, 7.9, 8.7], "RPBE": [-0.68, 0.53, 7.4, 8.5, 9.2], "bonds_at_the_saddle": "C–H 1.72 Å", "log10_prefactor": 13.1}, {"step": "CH2C* + H* → CH2CH*", "times": "5/2", "rev-vdW-DF2": [-0.22, 0.53, 8.0, 8.9, 9.6], "r²SCAN+rVV10": [-0.28, 0.55, 7.8, 8.8, 9.5], "optB88-vdW": [-0.22, 0.58, 7.5, 8.5, 9.3], "RPBE": [-0.25, 0.54, 7.9, 8.9, 9.5], "bonds_at_the_saddle": "C–H 1.68 Å", "log10_prefactor": 13.6}, {"step": "CH2CH* → C2H2* + H*", "times": "5/2", "rev-vdW-DF2": [0.13, 0.69, 6.6, 7.7, 8.5], "r²SCAN+rVV10": [0.15, 0.69, 6.6, 7.7, 8.5], "optB88-vdW": [0.13, 0.73, 6.2, 7.3, 8.2], "RPBE": [0.15, 0.8, 5.4, 6.7, 7.6], "bonds_at_the_saddle": "C–H 1.49 Å", "log10_prefactor": 13.8}, {"step": "C2H2* → 2 CH*", "times": "5/2", "rev-vdW-DF2": [-0.04, 1.14, 2.0, 4.0, 5.4], "r²SCAN+rVV10": [-0.25, 1.14, 2.0, 4.0, 5.4], "optB88-vdW": [-0.15, 1.13, 2.1, 4.0, 5.4], "RPBE": [0.13, 1.25, 0.9, 3.1, 4.6], "bonds_at_the_saddle": "C–C 2.20 Å", "log10_prefactor": 14.0}, {"step": "CH* + H* → CH2*", "times": "5", "rev-vdW-DF2": [-0.16, 0.63, 6.7, 7.8, 8.7], "r²SCAN+rVV10": [-0.13, 0.75, 5.5, 6.8, 7.8], "optB88-vdW": [-0.1, 0.73, 5.7, 7.0, 8.0], "RPBE": [-0.25, 0.57, 7.4, 8.4, 9.2], "bonds_at_the_saddle": "C–H 1.66 Å", "log10_prefactor": 13.4}, {"step": "CH2* + H* → CH3*", "times": "5", "rev-vdW-DF2": [-0.02, 0.78, 4.4, 5.9, 6.9], "r²SCAN+rVV10": [-0.04, 0.8, 4.1, 5.7, 6.7], "optB88-vdW": [-0.06, 0.77, 4.5, 5.9, 7.0], "RPBE": [-0.19, 0.7, 5.2, 6.6, 7.5], "bonds_at_the_saddle": "C–H 1.67 Å", "log10_prefactor": 12.7}, {"step": "CH3* + H* → CH4*", "times": "5", "rev-vdW-DF2": [-0.33, 0.63, 7.4, 8.5, 9.3], "r²SCAN+rVV10": [-0.35, 0.66, 7.1, 8.3, 9.1], "optB88-vdW": [-0.35, 0.63, 7.4, 8.5, 9.4], "RPBE": [-0.51, 0.54, 8.4, 9.3, 10.0], "bonds_at_the_saddle": "C–H 1.75 Å", "log10_prefactor": 14.1}, {"step": "CH4* → CH4(g)", "times": "5", "rev-vdW-DF2": [0.44, 0.44, 9.9, 10.6, 11.0], "r²SCAN+rVV10": [0.51, 0.51, 9.2, 10.0, 10.5], "optB88-vdW": [0.46, 0.46, 9.8, 10.4, 10.9], "RPBE": [0.04, 0.04, 13.0, 13.1, 13.1], "log10_prefactor": 14.5}, {"step": "Cl* + H* → HCl(g)", "times": "8", "values": "as above"}]}]}, "competing_reactions": {"fastest_steps_of_each_reactant_and_ligand": {"TiCpCl3*": [{"step": "TiCpCl3* → TiCpCl2* + Cl*", "values": "as above"}, {"step": "TiCpCl3* + Si* → TiCpCl2* + SiCl*", "rev-vdW-DF2": [-0.46, 0.63, 5.4, 6.6, 7.4], "r²SCAN+rVV10": [-0.61, 0.69, 4.7, 6.0, 6.9], "optB88-vdW": [-0.46, 0.65, 5.2, 6.4, 7.3], "RPBE": [-0.84, 0.57, 6.0, 7.1, 7.8], "bonds_at_the_saddle": "Ti–Cl 3.85 Å, Cl–Si 2.70 Å", "log10_prefactor": 12.1}, {"step": "TiCpCl3* → TiCl3* + (Cp)*", "note": "Its top is the highest of several saddles.", "rev-vdW-DF2": [-1.58, 1.11, 1.9, 3.9, 5.3], "r²SCAN+rVV10": [-1.63, 1.2, 0.9, 3.1, 4.6], "optB88-vdW": [-1.57, 1.12, 1.8, 3.7, 5.1], "RPBE": [-1.74, 1.23, 0.6, 2.8, 4.4], "bonds_at_the_saddle": "Ti–C 3.60 Å", "log10_prefactor": 13.6}, {"step": "TiCpCl3* → TiCpCl3(g)", "rev-vdW-DF2": [2.83, 2.83, -11.2, -6.2, -2.6], "r²SCAN+rVV10": [2.91, 2.91, -12.2, -6.9, -3.3], "optB88-vdW": [2.86, 2.86, -11.6, -6.5, -2.9], "RPBE": [0.94, 0.94, 8.9, 10.4, 11.5], "log10_prefactor": 18.7}], "SiCl4*": [{"step": "SiCl4* → SiCl3* + Cl*", "values": "as above"}, {"step": "SiCl4* → SiCl4(g)", "rev-vdW-DF2": [0.8, 0.8, 7.9, 9.2, 10.1], "r²SCAN+rVV10": [0.83, 0.83, 7.6, 9.0, 9.9], "optB88-vdW": [0.89, 0.89, 6.9, 8.4, 9.4], "RPBE": [-0.18, 0.0, 13.0, 13.1, 13.1], "log10_prefactor": 16.2}], "H2*": [{"step": "H2* → H2(g)", "values": "as above"}, {"step": "H2* → 2 H*", "values": "as above"}, {"step": "H2* + Cl* → Cl* + 2 H*", "note": "No minimum was found for HCl*, whose pieces stand for it.", "rev-vdW-DF2": [-0.09, 1.54, -4.0, -1.3, 0.6], "r²SCAN+rVV10": [-0.08, 1.61, -4.7, -1.9, 0.0], "optB88-vdW": [-0.07, 1.62, -4.9, -2.0, -0.1], "RPBE": [-0.02, 1.58, -4.4, -1.7, 0.3], "bonds_at_the_saddle": "H–H 1.48 Å, H–Cl 1.40 Å", "log10_prefactor": 12.2}], "(Cp)*": [{"step": "(Cp)* → cyclo[CCHCHCHCH]* + H*", "values": "as above"}]}, "the_precursor_alone": {"about": "One dose and purge of the precursor on the clean face at 400 °C, in rev-vdW-DF2's simulation.", "gases_given_off_less_taken_up_per_nm2": {"TiCpCl3(g)": -2.9, "H2(g)": 2.1, "TiCl4(g)": 1.9, "HCl(g)": 0.03}, "left_on_each_nm2": {"Si*": 3.8, "cyclo[CCCHCHCH]*": 1.1, "TiCpCl*": 0.98, "C2*": 0.79, "cyclo[CH(Si)CHCHCHCH]*": 0.34, "CCHC*": 0.12}, "one_of_its_routes": "TiCpCl3(g) → 1/3 TiCpCl* + 2/3 TiCl4(g) + 2/3 cyclo[CCCHCHCH]* + 2/3 H2(g)", "steps": [{"step": "TiCpCl3(g) → TiCpCl3*", "values": "as above"}, {"step": "TiCpCl3* → TiCpCl2* + Cl*", "values": "as above"}, {"step": "TiCpCl2* → TiCpCl* + Cl*", "times": "1/3", "rev-vdW-DF2": [-0.24, 0.58, 6.6, 7.7, 8.5], "r²SCAN+rVV10": [-0.2, 0.6, 6.5, 7.6, 8.4], "optB88-vdW": [-0.22, 0.56, 6.9, 7.9, 8.6], "RPBE": [-0.25, 0.52, 7.3, 8.3, 9.0], "bonds_at_the_saddle": "Ti–Cl 3.76 Å", "log10_prefactor": 12.8}, {"step": "TiCpCl2* → TiCl2* + (Cp)*", "times": "2/3", "values": "as above"}, {"step": "(Cp)* → cyclo[CCHCHCHCH]* + H*", "times": "2/3", "values": "as above"}, {"step": "cyclo[CCHCHCHCH]* → cyclo[CCCHCHCH]* + H*", "times": "2/3", "values": "as above"}, {"step": "TiCl2* + Cl* → TiCl3*", "times": "2/3", "values": "as above"}, {"step": "TiCl3* + Cl* → TiCl4*, with no saddle by assumption", "times": "2/3", "note": "Many starts of TiCl4* fell apart as they relaxed on the learned potential PET-MAD, so the simulation lets it split and rejoin with no saddle, beside any path that has one. DFT didn't test that.", "reaction_energy_eV": {"rev-vdW-DF2": 1.0, "r²SCAN+rVV10": 1.05, "optB88-vdW": 1.11, "RPBE": 1.45}}, {"step": "TiCl4* → TiCl4(g)", "times": "2/3", "rev-vdW-DF2": [3.29, 3.29, -16.9, -11.0, -6.9], "r²SCAN+rVV10": [3.49, 3.49, -19.1, -12.8, -8.4], "optB88-vdW": [3.26, 3.26, -16.6, -10.7, -6.6], "RPBE": [1.53, 1.53, 1.8, 4.4, 6.3], "log10_prefactor": 17.9}, {"step": "2 H* → H2*", "times": "2/3", "values": "as above"}, {"step": "H2* → H2(g)", "times": "2/3", "values": "as above"}]}, "by_thermodynamics": {"about": "Each reactant's most favourable overall reaction by itself or with the film, whatever its rate, among the calculated solids and this network's gases, by rev-vdW-DF2's free energy at 300 °C.", "TiCpCl3": {"reaction": "19/12 TiSi2(s) + TiCpCl3(g) → 19/6 SiC(s) + 11/6 TiC(s) + 3/4 TiCl4(g) + 5/2 H2(g)", "electronic energy, and free energy at 200, 300 and 400 °C with each gas at 1 bar, in eV": {"rev-vdW-DF2": [-2.31, -3.86, -4.05, -4.25], "r²SCAN+rVV10": [-2.66, -4.21, -4.41, -4.6], "optB88-vdW": [-2.83, -4.38, -4.57, -4.77], "RPBE": [-0.76, -2.31, -2.51, -2.7]}, "agreement": "The functionals agree on the sign at 300 °C, where they differ by up to 2.06 eV, or 53% of its mean size."}, "SiCl4": {"reaction": "TiSi2(s) + SiCl4(g) → 3 Si(s) + TiCl4(g)", "electronic energy, and free energy at 200, 300 and 400 °C with each gas at 1 bar, in eV": {"rev-vdW-DF2": [-0.27, -0.35, -0.36, -0.38], "r²SCAN+rVV10": [-0.23, -0.3, -0.32, -0.34], "optB88-vdW": [-0.7, -0.78, -0.79, -0.81], "RPBE": [-0.36, -0.43, -0.45, -0.47]}, "agreement": "The functionals agree on the sign at 300 °C, where they differ by up to 0.47 eV, or 98% of its mean size."}, "H2": "none"}, "decomposition_in_the_gas": {"method": "Single points in Gaussian bases in our DFT code, on PBE0-D3(BJ) structures, for the single steps that a search with the learned potential OrbMol-v2 found likeliest. Saddles have transition-state theory's rates, and bonds that break without one a ceiling, from rejoining at every collision. The rates are for 10 Pa of the vapour in 100 Pa of N2, and are forward ones alone, so less is lost where the products rejoin. Surfaces, chains and routes of several steps aren't counted, and can be far faster. Against 5 measured rates of silanes' and aluminium alkyls' eliminations at high pressure, the rates were off by a mean factor of 18.1 in ωB97M-V, 19.8 in PBE0-D3(BJ) and 86.0 in r²SCAN-D4. As free-energy barriers, in ωB97M-V, 8 differences between them of over 0.2 eV (0.68 on average) were 29% off, and 100% had the right sign. So ωB97M-V missed our pass mark (tenfold, with differences under 50% off and 85% right in sign). No transition metal's rate was checked, nor the slowing at low pressure. These rates aren't in the simulation.", "TiCpCl3": {"fastest_at_400_°C": "TiCpCl3 → TiCl3 + Cp", "doubts": ["Some of these results are doubtful; see the notes after them."], "log10 of a ceiling on the calculated channels' forward rate per second at 200, 300 and 400 °C": {"ωB97M-V": [-12.3, -6.8, -3.0], "PBE0-D3(BJ)": [-13.6, -7.9, -3.9], "r²SCAN-D4": [-15.0, -9.1, -4.9], "ωB97M(2)": [-17.0, -10.7, -6.3], "CCSD(T)": [-16.8, -10.5, -6.1]}, "notes_on_the_results": {"doubts": ["ωB97M-V's energy of TiCpCl3 → TiCl3 + Cp is 40 kJ/mol below CCSD(T)'s 346 (both electronic), so the main value is unsure."]}}, "SiCl4": {"fastest_at_400_°C": "SiCl4 → SiCl3 + Cl", "log10 of a ceiling on the calculated channels' forward rate per second at 200, 300 and 400 °C": {"ωB97M-V": [-33.7, -25.2, -19.3], "PBE0-D3(BJ)": [-31.8, -23.6, -18.0], "r²SCAN-D4": [-31.6, -23.5, -17.9], "ωB97M(2)": [-33.3, -24.9, -19.1], "CCSD(T)": [-32.7, -24.4, -18.6]}}, "H2": {"fastest_at_400_°C": "H2 → 2 H", "log10 of a ceiling on the calculated channels' forward rate per second at 200, 300 and 400 °C": {"ωB97M-V": [-39.8, -31.6, -25.8], "PBE0-D3(BJ)": [-38.0, -30.1, -24.5], "r²SCAN-D4": [-39.4, -31.3, -25.6], "ωB97M(2)": [-39.8, -31.6, -25.8], "CCSD(T)": [-40.2, -31.9, -26.1]}}}}, "simulated_growth": {"about": "Simulated every 25 °C. Growth is the metal's atoms a nm² in the last cycle, and counts from 0.15. It's unlimited, as in chemical vapour deposition, if it's over 30 or if a dose of the precursor by itself still deposits over a quarter as much after 200 to 1,900 s of it, on the shared steps, which lack any traps or routes that this cycle's add. That deposit may then still be changing, by tenfold or more. What one reactant deposits otherwise is named at about that share, and etching is a net loss of the metal. Such rates assume an endless supply of gas. Self-limited growth needn't be saturated, since the cycle may clear the residues that stop a reactant by itself. A window is where growth is self-limited, the metal's share of the deposit is within 9 at.% of the film's, the precursor doesn't go on depositing with its residues, and no foreign solid is named. One is named only if it's favoured at the end of every dose (in unlimited growth, of the precursor's), among the elements and the incomplete set of compounds, nearly all binary, that were calculated. The face also has to hold over one atom a nm² of each of its foreign elements, even if only in whole ligands, so a solid may be favoured within a window too. Of several, the one that gains most for each of its atoms is named, though another may be more stable. Where the cycles swing, and no solid passes that test in all of them, one that passes it in over half of them is named. All four functionals put every checked deposition from a halide, a carbonyl or RuO4 too far uphill, by about half of its enthalpy's mean size, so a lack of growth, or etching, may be false even where they agree.", "doubt": "The precursor's carbon has no sink in the model's main runs, so any that stays shuts the face, and limits the growth by assumption. A lack of deposition by the precursor alone, or a window's upper end, is therefore no sign that it's stable. In the other limit, if its carbon can also become graphite with no barrier, which may be too easy, the precursor alone first goes on depositing at 425 °C in rev-vdW-DF2. Only bare C atoms and chains become graphite, so any other fragments can jam the face, and delay that by over 100 K. ", "rev-vdW-DF2": {"outcomes": {"50 °C": "no growth of TiSi2, with solid TiCl3 favoured", "75 to 150 °C": "no growth of TiSi2, with solid TiC favoured", "175 to 375 °C": "no growth of TiSi2, with solid SiC favoured", "400 °C": "self-limited growth, with solid SiC favoured", "425 °C": "self-limited growth", "450 to 525 °C": "self-limited growth, off the film's composition, with solid TiC favoured", "550 °C": "no growth of TiSi2, with solid TiC favoured", "575 to 600 °C": "etching, with solid TiC favoured", "625 °C": "etching, with solid TiC favoured; a dose converts or removes nearly all of the main solid within reach, so the amounts may depend on that assumed depth", "650 °C": "etching, with solid C favoured; a dose converts or removes nearly all of the main solid within reach, so the amounts may depend on that assumed depth"}, "°C": [100, 150, 200, 250, 300, 350, 400], "Ti in a cycle": [0, 0, 0, 0, 0, 0.0071, 0.33], "Si in a cycle": [0, 0.015, 0, 0, 0, 0.014, 0.64], "Ti from the precursor alone, with no sink for its carbon": [0, 0, 0, 0, 0, 0.0098, 0], "Ti from the precursor alone, if its residues can form solids, and its carbon graphite, with no barrier": [0, 0, 0, 0, 0, 0, 0.092], "where_the_layer_swings_from_cycle_to_cycle_so_that_the_last_ones'_mean_is_given": "450 and 625 to 650 °C", "C left in broken ligands by its first dose": [0.033, 1.7, 3.6, 5.9, 6.2, 8.1, 9.8], "at_375_°C_where_the_cycles_give_no_growth": {"left_on_each_nm2": {"Si*": 12, "cyclo[CCCHCHCH]*": 1.3, "Cl*": 0.55, "TiCl3*": 0.17}, "most_limiting_step": "Cl* + H* → HCl(g), in the dose and purge of H2. Its barrier on the bare face is 2.25 eV. Made ten times faster both ways, it raises the growth a few cycles later from 0.12 to 0.26, the most of 22 tried that pile up no residue. Over the last 20 of 200 more cycles the mean growth is 0.26 with that haste, and 0.12 without."}}, "r²SCAN+rVV10": {"outcomes": {"50 °C": "no growth of TiSi2, with solid TiCl3 favoured", "75 °C": "no growth of TiSi2", "100 to 425 °C": "no growth of TiSi2, with solid SiC favoured", "450 to 525 °C": "self-limited growth", "550 to 650 °C": "self-limited growth, off the film's composition"}, "°C": [100, 150, 200, 250, 300, 350, 400], "Ti in a cycle": [0, 0, 0, 0, 0, 0, 0.019], "Si in a cycle": [0, 0, 0.017, 0, 0, 0, 0.037], "Ti from the precursor alone, with no sink for its carbon": [0, 0, 0, 0, 0, 0, 0.017], "Ti from the precursor alone, if its residues can form solids, and its carbon graphite, with no barrier": [0, 0, 0, 0, 0, 0, 0.013], "still_changing_in_the_last_cycle": "325 °C", "C left in broken ligands by its first dose": [0, 0.014, 3.9, 3.8, 5.3, 4.9, 6.3], "at_400_°C_where_the_cycles_give_no_growth": {"left_on_each_nm2": {"Si*": 14, "cyclo[CCCHCHCH]*": 1.3, "TiCl3*": 0.57, "TiCl2*": 0.19}, "most_limiting_step": "Cl* + H* → HCl(g), in the dose and purge of H2. Its barrier on the bare face is 2.33 eV. Made ten times faster both ways, it raises the growth a few cycles later from 0.019 to 0.14, the most of 30 tried that pile up no residue. Over the last 20 of 200 more cycles the mean growth is 0.14 with that haste, and 0.019 without."}}, "optB88-vdW": {"outcomes": {"50 °C": "no growth of TiSi2", "75 to 375 °C": "no growth of TiSi2, with solid SiC favoured", "400 °C": "no growth of TiSi2", "425 °C": "etching", "450 °C": "etching, with solid SiC favoured", "475 °C": "no growth of TiSi2, with solid TiC favoured", "500 to 575 °C": "etching, with solid TiC favoured; a dose converts or removes nearly all of the main solid within reach, so the amounts may depend on that assumed depth", "600 to 650 °C": "etching, with solid C favoured; a dose converts or removes nearly all of the main solid within reach, so the amounts may depend on that assumed depth"}, "°C": [100, 150, 200, 250, 300, 350, 400], "Ti in a cycle": [0, 0, 0, 0, 0, -0.014, -0.078], "Si in a cycle": [0, 0, 0, 0, 0, -0.028, -0.15], "Ti from the precursor alone, with no sink for its carbon": [0, 0, 0, 0, 0, 0, 0.017], "Ti from the precursor alone, if its residues can form solids, and its carbon graphite, with no barrier": [0, 0, 0, 0, 0, 0, 0.085], "still_changing_in_the_last_cycle": "200 °C", "where_the_layer_swings_from_cycle_to_cycle_so_that_the_last_ones'_mean_is_given": "600 °C", "C left in broken ligands by its first dose": [0.049, 2.3, 2.8, 6.7, 6.0, 7.6, 8.6], "at_400_°C_where_the_cycles_give_no_growth": {"left_on_each_nm2": {"Si*": 14, "Cl*": 1.5, "TiCl3*": 0.61, "TiCl2*": 0.58}, "most_limiting_step": "Cl* + H* → HCl(g), in the dose and purge of H2. Its barrier on the bare face is 2.33 eV. Made ten times faster both ways, it raises the growth a few cycles later from -0.078 to 0.2, the most of 18 tried that pile up no residue. Over the last 20 of 200 more cycles the mean growth is 0.19 with that haste, and -0.078 without."}}, "RPBE": {"outcomes": {"50 to 175 °C": "no growth of TiSi2", "200 to 475 °C": "no growth of TiSi2, with solid TiC favoured", "500 °C": "no growth of TiSi2", "525 to 650 °C": "self-limited growth, off the film's composition"}, "°C": [100, 150, 200, 250, 300, 350, 400], "Ti in a cycle": [0, 0, 0, 0, 0, 0.012, 0.029], "Si in a cycle": [0, 0, 0, 0, 0, 0, 0.017], "Ti from the precursor alone, with no sink for its carbon": [0, 0, 0, 0, 0, 0, 0.027], "Ti from the precursor alone, if its residues can form solids, and its carbon graphite, with no barrier": [0, 0, 0, 0, 0, 0, 0.029], "still_changing_in_the_last_cycle": "375 to 400 °C", "C left in broken ligands by its first dose": [0, 0.3, 0.069, 0.21, 2.3, 4.5, 5.1], "at_400_°C_where_the_cycles_give_no_growth": {"left_on_each_nm2": {"cyclo[CCCHCHCH]*": 1.6, "Si*": 0.76, "TiCpCl*": 0.32}, "most_limiting_step": "None was confirmed. Making Cl* + H* → HCl(g) ten times faster both ways raises the growth a few cycles later from 0.029 to 0.077, the most of 31 tried that pile up no residue, but that gain fades. Over the last 20 of 200 more cycles the mean growth is 0.02 with that haste, and 0.023 without. No other step was followed so long."}}, "rev-vdW-DF2, if every adsorbate crowds every other": {"50 to 75 °C": "no growth of TiSi2", "100 to 125 °C": "no growth of TiSi2, with solid TiC favoured", "150 to 200 °C": "no growth of TiSi2", "225 to 325 °C": "no growth of TiSi2, with solid SiC favoured", "350 to 375 °C": "no growth of TiSi2", "400 °C": "no growth of TiSi2, with solid C favoured", "425 to 475 °C": "no growth of TiSi2, with solid TiC favoured", "500 to 650 °C": "self-limited growth, off the film's composition, with solid TiC favoured"}, "rev-vdW-DF2, if a metal atom can join or leave the film with one halogen, as at a kink": {"50 °C": "no growth of TiSi2, with solid TiCl3 favoured", "75 to 125 °C": "no growth of TiSi2, with solid TiC favoured", "150 to 400 °C": "no growth of TiSi2, with solid SiC favoured", "425 °C": "self-limited growth", "450 °C": "self-limited growth, with solid SiC favoured", "475 to 500 °C": "self-limited growth, off the film's composition, with solid TiC favoured", "525 °C": "no growth of TiSi2, with solid TiC favoured", "550 to 575 °C": "etching, with solid TiC favoured; a dose converts or removes nearly all of the main solid within reach, so the amounts may depend on that assumed depth", "600 °C": "etching, with solid TiC favoured", "625 to 650 °C": "etching, with solid C favoured; a dose converts or removes nearly all of the main solid within reach, so the amounts may depend on that assumed depth"}}, "one_simulated_cycle": {"about": "Cycle 47 of rev-vdW-DF2's simulation at 400 °C, on each nm². Only the largest amounts are given.", "doses": [{"dose": "TiCpCl3", "gases_given_off_less_taken_up": {"H2(g)": 1.9, "TiCpCl3(g)": -1.3, "TiCl4(g)": 0.92, "HCl(g)": 0.25, "SiCl2(g)": 0.072}, "left_after_its_purge": {"Si*": 9.9, "cyclo[CCCHCHCH]*": 1.3, "C2*": 1.1, "TiCl3*": 0.47, "CCHC*": 0.077}, "change_in_solids": {}}, {"dose": "SiCl4", "gases_given_off_less_taken_up": {"SiCl4(g)": -0.94, "H2(g)": 0.82, "HCl(g)": 0.54, "SiCl2(g)": 0.23, "TiCl4(g)": 0.032, "TiCpCl3(g)": 0.031}, "left_after_its_purge": {"Si*": 9.3, "C2*": 3.0, "SiCl2*": 1.3, "cyclo[CCCHCHCH]*": 0.64, "TiCl3*": 0.48, "Cl*": 0.2}, "change_in_solids": {"TiSi2(s)": 0.06, "TiSi(s)": -0.046}}, {"dose": "H2", "gases_given_off_less_taken_up": {"H2(g)": -14, "CH4(g)": 6.1, "HCl(g)": 2.4, "C2H4(g)": 0.14}, "left_after_its_purge": {"Si*": 10, "Cl*": 1.4, "cyclo[CCCHCHCH]*": 0.6, "TiCl2*": 0.095, "TiCl3*": 0.051}, "change_in_solids": {"TiSi2(s)": 0.27, "TiSi(s)": 0.046}}]}, "simulated_window_up_to_400_°C": {"rev-vdW-DF2": "none", "r²SCAN+rVV10": "none", "optB88-vdW": "none", "RPBE": "none", "agreement": "No functional has one.", "rev-vdW-DF2, if every adsorbate crowds every other": "none", "rev-vdW-DF2, if the steps whose tops weren't found have no barrier": "none", "rev-vdW-DF2, if a metal atom can join or leave the film with one halogen, as at a kink": "none", "self-limited growth, without the window's other conditions": {"rev-vdW-DF2": "400 °C", "r²SCAN+rVV10": "none", "optB88-vdW": "none", "RPBE": "none"}}}